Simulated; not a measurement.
{"material": "amorphous Ga₂O₃ on Si₃Ge", "family": "amorphous insulators on silicon, germanium and other cubic channels", "design": {"channel": "Si3Ge", "host": "Ga", "guest": null, "share": 0.2, "nitrogen": 0}, "what": "band alignment of amorphous Ga₂O₃ and Si₃Ge(001), as the mean of 10 stacks", "method": "A stack is periodic, with two abrupt interfaces on Si₃Ge(001), and has no native oxide, interlayer, hydrogen or fixed charge. The insulator has just enough extra anions to take the electrons of the faces' cut bonds. The channel is an unstrained, ordered cell of eight atoms, and not a random alloy. The insulator was melted and quenched between the faces by the learned potential PET-MAD, with every mass set to 25 u, under restraints that keep the channel whole, its back bonds free of anions, the anions apart and the film unpolarised. Then r²SCAN relaxed it for up to about eight steps at one k-point, with the channel's inner planes held, and lined up the two sides by the potentials at their atoms. The insulator's edges are medians over 6 cells of the glass alone, which PET-MAD quenched and r²SCAN relaxed. They are from PBE0 with 1/ε∞ of exact exchange, in one snapshot of PET-MAD's zero-point and 300 K vibrations. The channel's edges are HSE06's at r²SCAN's lattice, with the valence edge raised as spin–orbit coupling raises r²SCAN's. The code is our DFT code, but for the channel's lattice and spin–orbit shift and the glass's ε∞, which are VASP's. The optical permittivity is from r²SCAN in VASP.", "check_against_measurements": {"summary": "This method failed its check, against internal photoemission from one group on 12 channels and photoemission from seven groups on silicon. Between channels, a change in the insulator's conduction edge over the channel's valence edge was 0.68 eV off (root mean square), where 0.5 was allowed and predicting no change gives 0.70. A change of insulator was 0.69 eV off for electrons, against 0.64, and 0.87 for holes, against 0.92. Without silica, both were about twice as far off as predicting no change. Against internal photoemission, the conduction edges of insulators other than silica lay 0.5 eV too low on silicon, on average, and 0.5 eV too high on germanium. Barriers for holes were 0.7 eV too high on average, and Al₂O₃'s and HfO₂'s on silicon 0.9 to 2.3 eV too high. Nine of the alloy channels weren't compared, SiGe among them. The channel's gap, which the barrier for electrons subtracts, is unchecked, as are the density, the permittivity and the bonds.", "properties": {}}, "caveats": ["The potential feels no long-range field, and it sets where the ions near the interface end up, and so the interface's dipole. Melting eight pairs again in r²SCAN moved their mean barriers by up to 0.7 eV, and the standard errors leave that out.", "A stack has a gap if r²SCAN gives it over 0.3 eV at its one k-point. The others are averaged in, and the mean is unsound if they are the majority.", "By our own rule, a cell is partly crystallised if its cations' strongest Bragg peak is over half a perfect crystal's. Glassy ones have 0.15 to 0.4 of it, and some lie between.", "The hybrid's gaps of these glasses can miss those of real films by about 2 eV either way. Silica's is 9.9 eV against a measured 8.9 (Afanas'ev and Stesmans, 2000)."], "percent_of_stacks_with_a_gap": 10.0, "channel_gap_ev": 0.915, "values": {"electron_barrier_ev": null, "hole_barrier_ev": null, "insulator_gap_ev": 4.686, "density_g_cm3": 4.987, "optical_permittivity": 3.396}, "standard_errors_of_sampling": {"electron_barrier_ev": 0.068, "hole_barrier_ev": 0.038, "insulator_gap_ev": 0.081, "density_g_cm3": 0.094, "optical_permittivity": 0.054}, "standard_deviation_between_stacks_ev": 0.095, "with_the_glass_edges_from": {"r2scan": {"electron_barrier_ev": null, "hole_barrier_ev": null}, "hse06": {"electron_barrier_ev": null, "hole_barrier_ev": null}, "dielectric_dependent_pbe0_at_rest": {"electron_barrier_ev": null, "hole_barrier_ev": null}}, "partly_crystallised_but_counted_with_the_rest": {"stacks": "0 of 10", "cells_of_the_glass": "0 of 6"}, "definitions": "The barrier for holes is the channel's valence edge less the insulator's, and that for electrons is the insulator's conduction edge less the channel's. By our own rule, the glass's valence edge passes over one filled level for every 20 anions, which in oxides usually puts it 0.2 to 0.7 eV under the highest, and with nitrogen can put it further. Its conduction edge passes over up to as many empty levels that are spread over fewer than ten atoms.", "notes_on_the_results": {"why_null": "Most of this design's stacks have no gap, so charge can cross their interfaces and pin the line-up. The mean barriers are left null, as are those of each stack with no gap."}, "run_times": ["r²SCAN and HSE06 on the channel's crystal in our DFT code (8 atoms): 120 s on 16 vCPUs (Intel Xeon).", "melt, quench and vibrations of the glass with PET-MAD, 6 runs (125 atoms): 2,142 to 2,286 s each on 4 vCPUs (AMD EPYC).", "r²SCAN relaxation of the glass in our DFT code, 6 runs (125 atoms): 135 to 645 s each on 16 vCPUs (AMD EPYC, Intel Xeon).", "levels of the glass in our DFT code, once with HSE06 and twice with dielectric-dependent PBE0, 6 runs (125 atoms): 434 to 827 s each on 16 vCPUs (AMD EPYC).", "melt and quench of the insulator on the channel with PET-MAD, 10 runs (244 atoms): 717 to 1,401 s each on 16 vCPUs (AMD EPYC, Intel Xeon).", "r²SCAN relaxation of the stack in our DFT code, 10 runs (244 atoms): 132 to 414 s each on 16 vCPUs (AMD EPYC, Intel Xeon)."]}